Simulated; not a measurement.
{"formula": "CrMnRu2", "space_group": "Amm2", "property": "magnetic moments under pressure", "method": {"name": "r²SCAN, from cells of slightly less and more volume with the shape and atoms relaxed, at 0 K", "program": "dft", "known_error": "In our tests of r²SCAN on three strongly magnetic metals, the net moment's fall with pressure was within 12% of the measured one in two of them, but three times too small in YFe₂, and in 29 crystals whose d ln m/d ln V was 1 or more, another meta-GGA found no magnetic order in half, and typically differed by a factor of two in the rest."}, "notes": ["r²SCAN can give V, Cr or Mn moments that are too large, or that the real metal lacks, and may then make it far too soft. In one test, on ten metals in which a third or more of the atoms were of those elements and had at least 1 μB, three bulk moduli were 24 to 43% below the measured ones, and the rest within 18%.", "The remaining notes are on the crystal's structure and ground state.", "r²SCAN puts the magnetic metals Cr, Fe and Co too low in energy beside many of their compounds, so one that has been made can seem unstable, most of all where that element is among its competing phases.", "r²SCAN can give a metal moments that are too large, or that the real one lacks, and can choose the wrong order."], "caution": "The crystal's structure or ground state is in some doubt; see the notes after the results.", "structure": {"cell": {"a": 4.063, "b": 2.662, "c": 9.849}, "sites": [["Cr", "2a", 0, 0, 0], ["Mn", "2b", 0.5, 0, 0.131], ["Ru", "2a", 0, 0, 0.7468], ["Ru", "2b", 0.5, 0, 0.3832]], "relaxed_in": "r²SCAN", "starting_structure": "a calculated one from the Alexandria database"}, "values": {"log_moment_slope_with_log_volume": 1.63, "hydrostatic_bulk_modulus_GPa": 181}, "ground_state": {"method": "r²SCAN", "program": "dft", "energy_above_hull_meV_per_atom": 141, "magnetic_order": "antiferromagnetic"}, "notes_on_the_results": {"notes": ["With 2% less and more volume (steps of 0.02 in ln V), and the shape and atoms relaxed, in the same magnetic order, the pressure changes by +3.78 and −3.44 GPa, which is a bulk modulus of 181 GPa. Each 1% of volume changes a by 0.32%, b by 0.28% and c by 0.40%.", "The integral of the spin density's size, which is 1.72 μB per atom, changes by −3.34% when squeezed and by +3.17% when stretched, so d ln m/d ln V is 1.63.", "The remaining notes are on the crystal's structure and ground state.", "Another structure of this formula, one built by analogy with a form of VMnRu₂, in space group Fm-3m, lies 31 meV per atom below the crystal.", "In its magnetic order, a distortion strains the crystal by up to 0.3% and shifts atoms by up to 0.07 Å, which is averaged out in the structure that is given."]}, "run_times": {"this_property": ["r²SCAN relaxation in a fixed cell, 7 runs (8 atoms, 780 k-points, spin-polarised): from 32 s (1 step) to 69 s (5 steps) on 16 vCPUs (Intel Xeon), summing to 6.0 min."]}}